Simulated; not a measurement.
{"formula": "Cu2In2O5", "space_group": "P2/c", "property": "band gap", "method": {"name": "HSE06, without phonons or spin–orbit coupling", "program": "dft", "known_error": "In our tests on nine magnetic oxides of copper, HSE06's gap was always wider than the measured one, by 1.4 eV on average."}, "notes": ["The least direct gap is taken within one spin.", "HSE06 with spin–orbit coupling isn't set up here for magnets.", "Spin–orbit coupling, which is left out, may change this gap.", "Coordinates of k are in the reciprocal axes of the conventional cell.", "The remaining notes are on the crystal's structure and ground state.", "r²SCAN can choose the wrong magnetic order, or give one to a crystal that really has none."], "values": {"band_gap_eV": 2.46, "gap_type": "indirect", "valence_top_at": "zone-boundary point k = (0.5, 0.5, 0)", "conduction_bottom_at": "Γ", "least_direct_gap_eV": 2.52, "least_direct_gap_at": "Γ", "band_gap_with_spin_orbit_eV": null, "sizes_of_the_largest_moments_within_atomic_spheres_μB": {"Cu": 0.72, "O": 0.14}}, "structure": {"cell": {"a": 13.386, "b": 3.296, "c": 10.577, "beta": 113.24}, "sites": [["Cu", "4g", 0.053, 0.0948, 0.4112], ["Cu", "4g", 0.4468, 0.4114, 0.3581], ["In", "4g", 0.165, 0.4574, 0.7459], ["In", "4g", 0.3354, 0.0364, 0.5811], ["O", "2e", 0, 0.4429, 0.25], ["O", "2f", 0.5, 0.0646, 0.25], ["O", "4g", 0.0973, 0.0406, 0.1025], ["O", "4g", 0.1938, 0.0423, 0.3941], ["O", "4g", 0.3064, 0.4766, 0.2007], ["O", "4g", 0.4027, 0.4569, 0.0051]], "relaxed_in": "r²SCAN", "starting_structure": "a calculated one from the Alexandria database"}, "ground_state": {"method": "r²SCAN", "program": "dft", "energy_above_hull_meV_per_atom": 25, "band_gap_eV": 1.05, "magnetic_order": "ferrimagnetic"}, "notes_on_the_results": {"notes": ["Both edges belong to the spin of the positive moments.", "The remaining notes are on the crystal's structure and ground state.", "Its opposed Cu moments are equal, as in an antiferromagnet, and it counts as ferrimagnetic only because no symmetry relates their sites."]}, "run_times": {"this_property": ["HSE06 single point with band energies (36 atoms, 21 k-points, bands at 7 k-points, spin-polarised): 65 s on 32 vCPUs (AMD EPYC)."]}}